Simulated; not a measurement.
{"formula": "Ra2PtCmO6", "space_group": "Fm-3m", "property": "electric field gradients and quadrupole couplings", "method": {"name": "r²SCAN", "program": "dft", "known_error": "In our tests on 74 crystals, none a known magnet or with a U, 83 quadrupole couplings lay typically 10% from the measured ones, but small ones can be far off, and in four salts with nearly degenerate d orbitals Fe's Mössbauer splittings were mostly 1.6 to 3 times too large."}, "notes": ["The gradients are for atoms at rest. Vzz is the tensor's principal value of largest size. A coupling is the size of eQVzz/h, for the isotope's tabulated quadrupole moment Q (Stone, IAEA, INDC(NDS)-0833, 2021).", "Spin–orbit coupling is left out, which can move the gradients at and beside Pt and Cm. In our tests it moved some heavy elements' by next to nothing, and Bi's in Bi₂Se₃ by over half.", "The gradients are those of the magnetic state, whose order, uneven filling of the orbitals or slight distortion can give a site a gradient or an asymmetry that the structure's symmetry forbids. Where it makes a site's atoms differ, the largest is given. An NQR line leaves out the hyperfine field of that order, which would split it.", "The remaining notes are on the crystal's structure and ground state.", "Nearly all the compounds of Cm and Ra from which the hull is built are copies of like elements' compounds, so a missing competing phase is likelier than usual.", "Without a U, r²SCAN can turn an insulating oxide or halide with moments into a metal.", "r²SCAN can choose the wrong magnetic order in a metal."], "structure": {"cell": {"a": 8.531}, "sites": [["Ra", "8c", 0.25, 0.25, 0.25], ["Pt", "4a", 0, 0, 0], ["Cm", "4b", 0.5, 0.5, 0.5], ["O", "24e", 0.2354, 0, 0]], "relaxed_in": "r²SCAN", "starting_structure": "a guess, made by putting other elements into another crystal's structure, with its cell estimated from like compounds, by learned potentials and a fit to DFT's volumes"}, "values": {"sites": {"Ra": {"Vzz_1e21_V_per_m2": 0.0}, "Pt": {"Vzz_1e21_V_per_m2": 0.0}, "Cm": {"Vzz_1e21_V_per_m2": 0.0}, "O": {"Vzz_1e21_V_per_m2": 10.7, "asymmetry": 0.0, "Vzz_axis": "along ⟨100⟩ (towards a neighbouring Pt)", "isotope": "17O", "quadrupole_coupling_size_MHz": 6.6, "highest_NQR_line_MHz": 1.98}}}, "ground_state": {"method": "r²SCAN", "program": "dft", "energy_above_hull_meV_per_atom": 0, "magnetic_order": "ferromagnetic"}, "notes_on_the_results": {"notes": ["Among the atoms of O, Vzz lies along 3 different directions.", "By Löwdin's projections, O's p orbital along the axis of Vzz holds 1.46 electrons, and the two across it 1.72 each on average. These counts move charge from anions to cations, so they compare only between sites with like neighbours, and to about 0.03 electron. In our tests such counts followed large changes of a gradient, but not always those of about 10%."]}, "run_times": {"this_property": ["r²SCAN single point with electric field gradients, 2 runs (10 atoms, spin-polarised): 30 s (11×11×11 k-mesh) and 49 s (14×14×14 k-mesh) on 16 vCPUs (Intel Xeon).", "r²SCAN single point (10 atoms, 8×8×8 k-mesh, spin-polarised): 79 s on 4 vCPUs (Intel Xeon).", "Together these used 26 vCPU-minutes."]}}